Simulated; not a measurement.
{"title": "The residual resistivity of Cu (fcc) with Mn on sites of Cu, 2.9 for each 100 of all its sites", "composition, at.%": {"Cu": 97.1, "Mn": 2.9}, "the perfect crystal": "Cu (fcc), Fm-3m (225)", "series": ["The residual resistivity of Cu (fcc) with Mn on sites of Cu", "The residual resistivity of Cu (fcc) with defects, about 3 for each 100 of all the crystal's sites", "The residual resistivity of metals with Mn on sites of the host, about 3 for each 100 of all the crystal's sites"], "method": "The Kubo–Greenwood formula, summed by our own script on the levels and velocities of plane-wave PAW DFT in VASP 6.6.1, in PBEsol, r²SCAN and LDA, all on structures that PBEsol relaxed at 400 eV on 2×2×2 k-points. Each method keeps one self-consistent run on each cell, on 8 other inequivalent k-points, at 400 eV, with a Gaussian smearing of 0.1 eV and the PBE PAW datasets Mn and Cu. The moments are collinear. In each cell's first start they were parallel, but free to turn over. Each spin's resistivity is fitted alone, and the two are combined in parallel, as if no spin flipped. PBEsol comes first, since r²SCAN tends to overestimate metals' moments. Since weak moments are easily lost, that start's charge first settled without spin, and moments of 3 μB on each Mn then had 20 steps of plain mixing, before Pulay's. The atoms' relaxation lacked that care, and may have had smaller moments or none. In PBEsol, r²SCAN and LDA, each cell also had a second start, without that care, from the moments that its relaxation ended with, but with one of any two neighbouring guests' reversed. That run is the one given wherever it ended over 0.01 eV lower, which was for 2 cells in PBEsol (by 0.10 to 0.19 eV), 2 cells in r²SCAN (by 0.07 to 0.15 eV) and 2 cells in LDA (by 0.08 to 0.19 eV). No other magnetic order was tried. The perfect crystal was run without spin. A periodic cell conducts perfectly by itself, so each one's conductivity, as a mean over directions, was summed with an added scattering rate η of 0.1 to 0.5 eV (a Lorentzian's half width), and fitted to 1/(ρ + aη) + cη. The result is the cells' mean ρ, and the extrapolation is our own. The atoms are at rest, so it leaves out phonons, as well as grain boundaries, surfaces, spin–orbit coupling and localisation beyond the cell.", "structures found by": "Three supercells of different shapes each had 208 Cu sites. In each, 6 random Cu atoms were replaced by Mn. Each cell was shaken and relaxed on the learned potential PET-MAD, and PBEsol then relaxed its atoms and its cell. The disorder is frozen in, and wasn't annealed. We didn't calculate whether the crystal would hold so much, or would hold it in this form, so a real film may instead have other defects, clusters or a second phase.", "our tests": "We compared about 680 of our results with about 3 defects for each 100 sites, in PBEsol, with the dilute limit by another method and program, which they needn't match exactly. In hosts with ample carriers, about 530 defects with no spin gave a median of 0.99 times that limit, with four fifths between 0.78 and 1.22 times, and all between 0.3 and 2.5. Another 70 weak scatterers, whose limit is under 5 µΩ·cm, gave 0.8 to 2.3 times, and 34 that were run with spin 0.2 to 1.9. In semimetals and other hosts with few carriers, 46 gave 0.1 to 3.3 times. That leaves out the cases that we call unresolved and ten whose guests lay in another place, and no larger amount was compared. The functionals share these errors, so their spread is no bound on them.", "lab check": "This method narrowly passed its lab check on crystals. r²SCAN (or PBEsol, for three with moments) was off by a factor of 1.32 on average, where our limit for passing is 1.35, against the measured residual resistivities of 21 crystals with 2 to 26% of vacancies or solutes. It gave 0.6 to 1.3 times the measured value, but 3.5 times for one nitride whose perfect crystal is unstable. It put in the right order all ten pairs that differ only in amount, and whose measured values differ by over 20%. None had interstitials or exchanged atoms, and none was of NiAl, TiN, Ru, Mo, Rh or Ir.", "doubts": ["Some of these results are doubtful; see the notes after them."], "what failed in a cell": ["In r²SCAN: It passed its time limit."], "results": {"PBEsol": {"the residual resistivity, in µΩ·cm": 6.0, "the same from each cell alone, µΩ·cm": [6.0, 5.9], "the same from η of 0.2 to 0.6 eV, µΩ·cm": 6.7, "the same for each spin alone, along the starting moments and against them, as a mean over the cells with spin, µΩ·cm": [7.7, 27], "the same for the perfect crystal, which should give zero, µΩ·cm": 0.0, "states at the Fermi level, per eV and atom": 0.34, "the perfect crystal's states there": 0.31, "mean and largest size of an atom's moment, μB": [0.11, 3.48], "each cell's net moment and the sum of its atoms' moments' sizes, μB": [[14.5, 21.9], [14.7, 22.1]]}, "r²SCAN": {"the residual resistivity, in µΩ·cm": 3.6, "the same from each cell alone, µΩ·cm": [3.6, 3.6], "the same from η of 0.2 to 0.6 eV, µΩ·cm": 4.1, "the same for each spin alone, along the starting moments and against them, as a mean over the cells with spin, µΩ·cm": [4.5, 18], "the same for the perfect crystal, which should give zero, µΩ·cm": 0.0, "states at the Fermi level, per eV and atom": 0.3, "the perfect crystal's states there": 0.29, "mean and largest size of an atom's moment, μB": [0.12, 3.9], "each cell's net moment and the sum of its atoms' moments' sizes, μB": [[16.2, 24.5], [16.3, 24.6]]}, "LDA": {"the residual resistivity, in µΩ·cm": 7.4, "the same from each cell alone, µΩ·cm": [7.4, 7.4], "the same from η of 0.2 to 0.6 eV, µΩ·cm": 8.3, "the same for each spin alone, along the starting moments and against them, as a mean over the cells with spin, µΩ·cm": [9.6, 32], "the same for the perfect crystal, which should give zero, µΩ·cm": 0.0, "states at the Fermi level, per eV and atom": 0.35, "the perfect crystal's states there": 0.31, "mean and largest size of an atom's moment, μB": [0.1, 3.28], "each cell's net moment and the sum of its atoms' moments' sizes, μB": [[13.6, 20.7], [13.8, 20.8]]}}, "the methods' range, as % of their mean": 67, "the resistivity over the number of defects for each 100 of all the sites, µΩ·cm": {"PBEsol": 2.1, "r²SCAN": 1.2, "LDA": 2.6}, "each element's rough share of the states at the Fermi level within the atoms' spheres, in PBEsol, %": {"Cu": 90, "Mn": 10}, "the relaxed cells, in PBEsol": {"density, g/cm³": 9.25, "the perfect crystal's density, g/cm³": 9.37, "swelling over the perfect crystal with as many sites, % by volume (unsure by 0.5 points or more)": 0.9, "the largest principal strain of any cell against the perfect crystal, at equal volumes, % (unsure by up to 2 points)": 1.5, "rms move of the atoms from their sites, Å": 0.02, "shortest and typical distance from an atom of the first element to the nearest of the second, Å": {"Mn–Mn": [2.58, 4.18], "Mn–Cu": [2.49, 2.52], "Cu–Cu": [2.49, 2.5]}}, "the first cell": {"vectors, Å": [[3.533, -7.151, -10.714], [-10.706, 3.534, -7.151], [7.149, 10.717, -3.536]], "atoms, Å": [["Mn", 1.79, 7.12, -12.48], ["Mn", -3.58, -0.03, -10.72], ["Mn", -0.01, 1.78, -5.35], ["Mn", -1.79, 8.92, -10.72], ["Mn", -1.8, 7.09, -8.88], ["Mn", -5.35, 1.77, -7.14], ["Cu", 3.55, 1.77, -16.06], ["Cu", 5.34, 3.55, -16.05], ["Cu", -0.02, -3.59, -14.29], ["Cu", 1.76, -1.79, -14.28], ["Cu", 3.54, -0.02, -14.27], ["Cu", 5.33, 1.77, -14.27], ["Cu", 7.12, 3.56, -14.26], ["Cu", -0.03, -5.38, -12.5], ["Cu", 1.76, -3.58, -12.49], ["Cu", 3.54, -1.79, -12.48], ["Cu", 5.33, -0.01, -12.48], ["Cu", 7.11, 1.77, -12.48], ["Cu", 8.9, 3.56, -12.47], ["Cu", 1.76, -5.38, -10.71], ["Cu", 3.54, -3.58, -10.71], ["Cu", 5.32, -1.79, -10.7], ["Cu", -1.83, 3.53, -19.62], ["Cu", -0.03, 5.32, -19.61], ["Cu", -5.4, -1.82, -17.85], ["Cu", -3.61, -0.04, -17.85], ["Cu", -1.84, 1.75, -17.84], ["Cu", -0.04, 3.54, -17.83], ["Cu", 1.75, 5.33, -17.82], ["Cu", -5.39, -3.61, -16.07], ["Cu", -3.61, -1.82, -16.06], ["Cu", -1.83, -0.03, -16.06], ["Cu", -0.03, 1.76, -16.06], ["Cu", 1.76, 3.54, -16.06], ["Cu", 3.56, 5.33, -16.05], ["Cu", -3.6, -3.61, -14.29], ["Cu", -1.8, -1.81, -14.28], ["Cu", -0.01, -0.02, -14.29], ["Cu", 1.77, 1.77, -14.28], ["Cu", 3.56, 3.55, -14.27], ["Cu", 5.34, 5.34, -14.26], ["Cu", -1.79, -3.59, -12.52], ["Cu", -0.02, -1.8, -12.5], ["Cu", 1.76, -0.01, -12.49], ["Cu", 3.55, 1.77, -12.49], ["Cu", 5.34, 3.55, -12.48], ["Cu", 7.13, 5.34, -12.47], ["Cu", -0.02, -3.6, -10.72], ["Cu", 1.76, -1.8, -10.71], ["Cu", 3.55, 0.0, -10.7], ["Cu", 5.34, 1.78, -10.7], ["Cu", 7.12, 3.56, -10.69], ["Cu", 8.91, 5.35, -10.68], ["Cu", 1.76, -3.59, -8.93], ["Cu", 3.54, -1.8, -8.92], ["Cu", 5.33, -0.01, -8.91], ["Cu", -3.6, 3.53, -17.84], ["Cu", -1.82, 5.32, -17.84], ["Cu", -0.02, 7.1, -17.83], ["Cu", -7.17, -1.83, -16.07], ["Cu", -5.39, -0.04, -16.07], ["Cu", -3.61, 1.75, -16.06], ["Cu", -1.82, 3.53, -16.06], ["Cu", -0.03, 5.32, -16.05], ["Cu", 1.77, 7.11, -16.04], ["Cu", -5.38, -1.82, -14.29], ["Cu", -3.6, -0.03, -14.28], ["Cu", -1.81, 1.76, -14.28], ["Cu", -0.02, 3.54, -14.28], ["Cu", 1.78, 5.32, -14.28], ["Cu", 3.58, 7.12, -14.28], ["Cu", -3.58, -1.82, -12.52], ["Cu", -1.79, -0.02, -12.51], ["Cu", -0.01, 1.77, -12.5], ["Cu", 1.78, 3.55, -12.49], ["Cu", 3.58, 5.32, -12.48], ["Cu", 5.35, 7.12, -12.47], ["Cu", -1.78, -1.82, -10.72], ["Cu", -0.02, -0.02, -10.71], ["Cu", 1.77, 1.77, -10.7], ["Cu", 3.56, 3.55, -10.69], ["Cu", 5.35, 5.34, -10.68], ["Cu", 7.13, 7.12, -10.68], ["Cu", -0.01, -1.81, -8.93], ["Cu", 1.77, -0.02, -8.92], ["Cu", 3.56, 1.77, -8.92], ["Cu", 5.34, 3.56, -8.9], ["Cu", 7.13, 5.35, -8.89], ["Cu", 1.76, -1.8, -7.14], ["Cu", 3.54, -0.01, -7.14], ["Cu", 5.33, 1.78, -7.13], ["Cu", -1.79, 10.67, -16.04], ["Cu", -3.59, 5.32, -16.06], ["Cu", -1.81, 7.1, -16.05], ["Cu", -0.02, 8.89, -16.05], ["Cu", -7.17, -0.04, -14.3], ["Cu", -5.38, 1.75, -14.29], ["Cu", -3.6, 3.54, -14.28], ["Cu", -1.81, 5.31, -14.27], ["Cu", -0.03, 7.1, -14.28], ["Cu", 1.78, 8.89, -14.29], ["Cu", -5.39, -0.03, -12.51], ["Cu", -3.59, 1.77, -12.51], ["Cu", -1.8, 3.54, -12.5], ["Cu", -0.01, 5.32, -12.49], ["Cu", -1.78, 1.78, -10.72], ["Cu", 0.0, 3.56, -10.71], ["Cu", 1.79, 5.33, -10.69], ["Cu", 3.58, 7.12, -10.67], ["Cu", -3.56, -1.81, -8.93], ["Cu", -1.77, -0.01, -8.93], ["Cu", -0.01, 1.78, -8.92], ["Cu", 1.79, 3.55, -8.91], ["Cu", 3.57, 5.34, -8.9], ["Cu", 5.36, 7.13, -8.89], ["Cu", -1.78, -1.81, -7.15], ["Cu", 0.0, -0.03, -7.14], ["Cu", 1.78, 1.77, -7.14], ["Cu", 3.56, 3.56, -7.13], ["Cu", 5.34, 5.35, -7.12], ["Cu", 7.14, 7.13, -7.11], ["Cu", -0.01, -1.8, -5.35], ["Cu", 1.78, -0.02, -5.35], ["Cu", 3.54, 1.78, -5.35], ["Cu", -3.58, 7.1, -14.27], ["Cu", -1.79, 8.89, -14.25], ["Cu", -7.16, 1.74, -12.5], ["Cu", -5.38, 3.53, -12.5], ["Cu", -3.59, 5.32, -12.49], ["Cu", -1.79, 7.09, -12.49], ["Cu", 0.0, 8.91, -12.49], ["Cu", -7.16, -0.04, -10.72], ["Cu", -5.38, 1.76, -10.71], ["Cu", -3.59, 3.54, -10.72], ["Cu", -1.8, 5.33, -10.72], ["Cu", 0.0, 7.12, -10.69], ["Cu", 1.79, 8.92, -10.67], ["Cu", -5.37, -0.04, -8.94], ["Cu", -3.57, 1.78, -8.94], ["Cu", -1.79, 3.56, -8.93], ["Cu", 0.01, 5.33, -8.92], ["Cu", 1.79, 7.12, -8.91], ["Cu", 3.58, 8.91, -8.89], ["Cu", -3.56, -0.03, -7.15], ["Cu", -1.8, 1.77, -7.15], ["Cu", 0.0, 3.57, -7.14], ["Cu", 1.79, 5.35, -7.13], ["Cu", 3.58, 7.13, -7.12], ["Cu", 5.36, 8.91, -7.1], ["Cu", -1.79, -0.03, -5.35], ["Cu", 1.79, 3.58, -5.35], ["Cu", 3.57, 5.36, -5.34], ["Cu", 5.36, 7.14, -5.33], ["Cu", 7.14, 8.92, -5.31], ["Cu", 0.0, -0.02, -3.56], ["Cu", 1.78, 1.79, -3.55], ["Cu", 3.56, 3.58, -3.56], ["Cu", -5.38, 7.1, -12.5], ["Cu", -3.59, 8.89, -12.49], ["Cu", -1.79, 10.69, -12.48], ["Cu", -8.94, 1.74, -10.73], ["Cu", -7.17, 3.54, -10.71], ["Cu", -5.38, 5.32, -10.72], ["Cu", -3.6, 7.1, -10.71], ["Cu", 0.01, 10.69, -10.68], ["Cu", -7.16, 1.75, -8.93], ["Cu", -5.38, 3.55, -8.94], ["Cu", -3.6, 5.32, -8.93], ["Cu", 0.01, 8.92, -8.89], ["Cu", 1.81, 10.7, -8.88], ["Cu", -3.57, 3.57, -7.14], ["Cu", -1.78, 5.34, -7.12], ["Cu", 0.03, 7.13, -7.12], ["Cu", 1.81, 8.91, -7.11], ["Cu", 3.59, 10.7, -7.1], ["Cu", -3.54, 1.78, -5.35], ["Cu", -1.79, 3.57, -5.34], ["Cu", 0.0, 5.35, -5.35], ["Cu", 1.8, 7.13, -5.33], ["Cu", 3.58, 8.92, -5.33], ["Cu", 5.37, 10.71, -5.32], ["Cu", -1.78, 1.78, -3.55], ["Cu", 0.0, 3.59, -3.55], ["Cu", 1.79, 5.36, -3.55], ["Cu", 3.57, 7.14, -3.55], ["Cu", 5.35, 8.93, -3.53], ["Cu", 0.0, 1.78, -1.78], ["Cu", 1.78, 3.58, -1.77], ["Cu", 7.1, -1.79, -12.48], ["Cu", -0.02, 7.09, -21.39], ["Cu", -5.36, 8.9, -10.7], ["Cu", -3.59, 10.69, -10.68], ["Cu", -1.78, 12.46, -10.67], ["Cu", -8.93, 3.53, -8.92], ["Cu", -7.15, 5.33, -8.92], ["Cu", -5.37, 7.11, -8.92], ["Cu", -3.59, 8.9, -8.9], ["Cu", -1.79, 10.69, -8.89], ["Cu", 0.0, 12.48, -8.88], ["Cu", -7.16, 3.55, -7.14], ["Cu", -5.36, 5.33, -7.13], ["Cu", -3.6, 7.12, -7.11], ["Cu", -1.79, 8.92, -7.12], ["Cu", 0.02, 10.7, -7.11], ["Cu", -5.35, 3.56, -5.34], ["Cu", -3.57, 5.35, -5.35], ["Cu", -1.77, 7.13, -5.36], ["Cu", -5.33, 1.77, -3.58]]}, "notes_on_the_results": {"doubts": ["Its moments are collinear, in the lowest order of one or two starts, and its electrons' spins never flip. Unaligned moments or spin–orbit coupling could raise the value. r²SCAN tends to overestimate metals' moments.", "The methods differ by over 30%.", "It rests on only 2 of the three cells."]}, "run_times": ["relaxations with the learned potential PET-MAD, and not DFT, 4 runs (208 atoms): 41 to 43 s each on 4 vCPUs (AMD EPYC).", "PBEsol test for moments, in VASP, 3 runs (208 atoms): 3,987 to 4,833 s each on 32 vCPUs (AMD EPYC, Intel Xeon).", "PBEsol relaxation, in VASP, 4 runs (208 atoms): 903 to 18,585 s each on 32 vCPUs (AMD EPYC, Intel Xeon).", "single point with optical matrix elements, in VASP, with no result as it passed its time limit: 36,004 s on 32 vCPUs (Intel Xeon).", "PBEsol single point with optical matrix elements, in VASP, 8 runs (208 atoms): 2,152 to 20,220 s each on 32 vCPUs (AMD EPYC, Intel Xeon).", "LDA single point with optical matrix elements, in VASP, 8 runs (208 atoms): 2,284 to 17,910 s each on 32 vCPUs (AMD EPYC, Intel Xeon).", "r²SCAN single point with optical matrix elements, in VASP, 7 runs (208 atoms): 2,275 to 20,904 s each on 32 vCPUs (AMD EPYC, Intel Xeon)."]}